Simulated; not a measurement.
{"formula": "V2WPt5", "space_group": "Pbam", "property": "magnetic ground state among collinear orders", "method": {"name": "r²SCAN", "program": "dft", "known_error": "On metals of V to Ni other than oxides and halides in our tests, it told rightly whether a magnet has a net moment or is an antiferromagnet in 82 of 96, made strong magnets' net moments 14% too large on average, and gave moments to 13 of 22 that have no magnetic order. Its competing phases and elements may have used any of our builds. Put on one zero, their energies agreed within 0.13 meV per atom in nine of ten, but about one magnetic run in fifty ended in another state."}, "notes": ["The moments are spins alone, and a site's is that within a sphere whose radius is about 0.4 of its atom's shortest bond.", "The values with spin–orbit coupling rest on a further run, with no atom moved and the spins started along c. All the others leave it out.", "Plain r²SCAN's moments in the antiferromagnetic metals that we tested were about right where the measured ones are large, but 1 to 2 μB too high where those are about 2 μB or less. Plain r²SCAN also gives moments, small or large, to many metals that have no magnetic order."], "caution": "Some of these results are doubtful; see the notes after them.", "structure": {"cell": {"a": 5.527, "b": 11.147, "c": 3.854}, "sites": [["V", "4g", 0.243, 0.1246, 0], ["W", "2b", 0, 0, 0.5], ["Pt", "2d", 0, 0.5, 0.5], ["Pt", "4g", 0.2505, 0.3802, 0], ["Pt", "4h", 0.0027, 0.7552, 0.5]], "relaxed_in": "r²SCAN", "starting_structure": "a calculated one from the Alexandria database"}, "values": {"magnetic_order": "antiferromagnetic", "kind_of_order_is_decided_in_this_method": true, "net_moment_μB_per_formula_unit": 0.0, "site_moments_μB": {"V": [1.45, -1.45]}, "with_spin_orbit": {"sizes_of_spin_moments_μB": {"V": 1.42}}, "without_it_on_the_same_k_points": {"sizes_of_spin_moments_μB": {"V": 1.44}}, "list_of_orders": [{"order": "the ground state's order (spins opposed in all of the V–V pairs at 3.85 Å and all at 3.94 Å)", "energy_meV_per_magnetic_atom": -10.7}, {"order": "parallel spins", "energy_meV_per_magnetic_atom": 0}, {"order": "spins opposed in 1/6 of the V–V pairs at 3.85 Å and half at 3.94 Å", "energy_meV_per_magnetic_atom": 3.4}, {"order": "spins opposed in 2/3 of the V–V pairs at 3.85 Å and half at 3.94 Å", "energy_meV_per_magnetic_atom": 9.3}]}, "ground_state": {"method": "r²SCAN", "program": "dft", "energy_above_hull_meV_per_atom": 72}, "notes_on_the_results": {"notes": ["By their coarse meshes of k-points, the list's energies can be several meV off.", "Spins are opposed in all of the V–V pairs at 3.86 Å and in all at 3.93 Å.", "This is the lowest state found from 15 collinear starts. The list's distances and energies, per V, are from rougher runs with fewer k-points, on the structure relaxed from parallel spins. With the two compared states relaxed and with the full k-points, this state lies 10.6 meV per V below parallel spins. The list leaves out further states, from +11.0 up."]}}